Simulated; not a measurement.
{"formula": "Pd5Zn3", "space_group": "Cmmm", "property": "plasma frequency and Fermi velocity", "method": {"name": "r²SCAN", "program": "The DFT code and BoltzTraP2 26.3.1", "known_error": "In our tests on 28 metals, its plasma frequencies missed the measured ones by 13% in the median and were mostly too high, most of all in the magnets Fe and FeSn, at 1.7 and 2.6 times the measured."}, "notes": ["BoltzTraP2 interpolated the bands from 301 irreducible k-points. The sums over the Fermi surface are at 300 K, without spin–orbit coupling. The plasma frequency is Drude's, unscreened. All electrons are taken to have one mean free path λ, which isn't calculated. Correlations that make electrons heavier are left out."], "structure": {"cell": {"a": 6.804, "b": 8.23, "c": 4.074}, "sites": [["Pd", "2a", 0, 0, 0], ["Pd", "4e", 0.25, 0.25, 0], ["Pd", "4h", 0.2789, 0, 0.5], ["Zn", "2b", 0.5, 0, 0], ["Zn", "4j", 0, 0.2263, 0.5]], "relaxed_in": "r²SCAN", "starting_structure": "a calculated one from the Alexandria database"}, "values": {"plasma_frequency_eV": 5.36, "rms_fermi_velocity_1e5_m_per_s": 7.43, "resistivity_times_mean_free_path_1e-16_ohm_m2": 13.4, "lowest_plasma_frequency_eV": 4.83, "highest_plasma_frequency_eV": 5.8, "resistivity_times_mean_free_path_along_best_axis_1e-16_ohm_m2": 11.8, "resistivity_times_mean_free_path_along_worst_axis_1e-16_ohm_m2": 15.2}, "ground_state": {"method": "r²SCAN", "program": "dft", "energy_above_hull_meV_per_atom": 17, "magnetic_order": "none"}, "notes_on_the_results": {"notes": ["The plasma frequency is 5.80 eV along a, 5.41 along c and 4.83 along b, with a root mean square of 5.36. On their own k-mesh, these sums have 0.28 states per eV and atom at the Fermi level.", "The resistivity times λ is 11.8 × 10⁻¹⁶ Ω m² along a, 13.5 along c and 15.2 along b, with a harmonic mean of 13.4.", "The remaining notes are on the crystal's structure and ground state.", "The crystal lies 17 meV per atom above another structure of this formula, one built by analogy with a form of Mg₃Pd₅, in space group Pbam."]}, "run_times": {"this_property": ["r²SCAN single point with band energies (8 atoms, 384 k-points, bands at 128 k-points): 23 s on 4 vCPUs (Intel Xeon).", "r²SCAN single point with band energies, 2 runs (8 atoms, 384 k-points): 15 s (bands at 301 k-points) and 20 s (bands at 320 k-points) on 16 vCPUs (Intel Xeon).", "BoltzTraP2, band interpolation and Boltzmann transport, 2 runs (8 atoms, 7 bands): 11 s (128 irreducible k-points) and 12 s (301 irreducible k-points) on 4 vCPUs (AMD EPYC).", "Together these used 12 vCPU-minutes."]}}